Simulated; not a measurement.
{"material": "amorphous SiO₂/largely crystalline HfO₂ with an oxide layer of 75% Dy and 25% Zr", "family": "dipole layers between amorphous silica and largely crystalline hafnia", "design": {"dopant": "Dy", "codopant": "Zr", "share": 25}, "added_cations_1e14_per_cm2": {"Dy": 5.44, "Zr": 1.81}, "method": "Learned potentials made this structure. NEP89 quenched the two films, and PET-MAD relaxed them, and then, with every mass set to 25 u, melted the middle of the stack at 5000 K, held it at 3200 K for 4.5 ps, cooled it to 1400 K in 9 ps and then to 100 K, and relaxed it. r²SCAN in our DFT code at 500 eV (PAW, Γ point, dipole correction) then relaxed it for up to 12 steps, towards 0.12 eV/Å. Atoms tagged 0 stayed where the potentials put them, and those tagged 2 moved as one body. The undoped stacks' and crystalline oxides' values were calculated beforehand in our DFT code, with the same PAW files. A threshold shift is the vacuum step of a blank, which is the same stack with a layer of HfO₂, less this stack's. The learned potential is poor for open 4f shells, so it melted Y in place of Dy, and only the DFT relaxation tells the two apart. There Dy is trivalent, with its 4f electrons held in the core, so their levels are left out of the gap.", "check_against_measurements": "This method missed its check: for six elements, differences between mean shifts were 0.32 V off, where 0.25 was allowed and predicting no change gives 0.44. That supports a large change's direction, and not its size. The other quantities are unchecked. Measured with Dy alone, in other stacks: about −0.25 V from a 1 nm cap, of which an unknown share reached the interface (Van Elshocht et al., Journal of Vacuum Science and Technology B 27, 209, 2009). No measured shift was compared for Zr.", "limits": "There is no silicon channel, gate metal or fixed charge, and the layer was put at the interface by hand. The potentials have no explicit long-range electrostatics. PET-MAD's energies favour large dipoles more than r²SCAN's do, so it probably exaggerates differences between layers. The slab's free faces can set its gap. The melt's height is fixed by an assumed volume for each oxide, which the added thickness mostly repeats.", "note": "This is one small glass. Its step scatters from glass to glass by 0.6 to 1.2 V, depending on the layer, so only the mean of many is a prediction. A state's shares are as our DFT code divides it among the atoms, and another division would give other shares.", "caution": "Some of these results are doubtful; see the notes after them.", "zero_of_the_shifts": "The blank only adds HfO₂ to HfO₂, which should shift nothing, yet its vacuum step lies 0.26 ± 0.05 V from that of the stack with no layer, for an unknown cause. So the zero of these shifts is unsure by about that much, and those from the blank were mostly more negative than the measured ones.", "threshold_shift_of_all_cells_V": {"mean": -0.361, "standard_error": 0.074, "cells": 127, "mean_from_the_stack_with_no_layer": -0.1}, "left_out_of_the_mean_because": "the gap was under 0.2 eV", "r2SCAN": {"vacuum_step_hafnia_less_silica_eV": -0.438, "slab_gap_eV": 0.012, "highest_filled_state_shares": {"O": 0.91, "Si": 0.05, "Hf": 0.02, "Dy": 0.01, "Zr": 0.01}, "lowest_empty_state_shares": {"O": 0.85, "Si": 0.13, "Hf": 0.01, "Dy": 0.01, "Zr": 0.01}, "threshold_shift_V": -0.951, "largest_force_left_eV_per_angstrom": 0.083, "dopants": {"Dy": {"effective_coordination_number": 5.45, "oxygen_bond_angstrom": 2.286, "share_of_its_oxygens_on_Si": 0.22, "share_of_its_oxygens_on_Hf": 0.7}, "Zr": {"effective_coordination_number": 5.77, "oxygen_bond_angstrom": 2.089, "share_of_its_oxygens_on_Si": 0.2, "share_of_its_oxygens_on_Hf": 0.4}}, "Si_O_Si_bridges": 43, "oxygens_on_one_Si": 8, "O_O_bonds": 0}, "structure_from_the_learned_potentials": {"cell_angstrom": [10.5, 10.5, 29.0], "elements": "O O O Si O O Si Si O O O O O O Si O O Si Si O O O Si O O Si Si Si Si O O O Si Si O O O O O O O O O Si O Si O O O O O O Si Si Si O Si O Si O Si O O Si O Si Si O O O O O O O Hf O O O Hf O O O Hf O O O O Hf Hf Hf O Hf Hf Hf O Hf Hf O Hf O Hf Hf O O O Hf Hf O O O O O Hf O O O Hf O O O Hf Hf O Hf O Hf Hf O O O O O O O O O Hf O O O O O O O Dy O O Dy O Dy O Zr O O O O O Zr O O Dy O O Dy Dy", "tags": "001010111011001110000110000011110101011110001100110011000111111100001100212122211211121222112121112111212212211112122212222121111112221122221212111111111111111111111", "positions_angstrom": [[1.993, 1.491, 8.729], [4.124, 2.274, 7.332], [3.225, 7.661, 11.411], [9.264, 4.665, 5.808], [8.104, 1.113, 10.006], [5.684, 2.677, 5.3], [4.006, 9.787, 9.249], [3.617, 3.607, 11.165], [8.038, 2.709, 11.975], [8.797, 4.752, 7.362], [3.187, 9.066, 15.208], [0.81, 5.697, 9.504], [2.145, 7.383, 7.792], [10.11, 0.345, 8.484], [6.21, 5.019, 10.619], [1.496, 8.841, 12.945], [3.588, 3.371, 9.576], [0.971, 0.713, 7.721], [4.201, 2.12, 5.726], [4.209, 0.537, 5.364], [8.827, 8.846, 5.817], [2.61, 1.351, 14.465], [8.658, 10.427, 9.053], [0.707, 1.694, 6.439], [6.186, 9.282, 5.797], [2.077, 8.446, 6.559], [9.853, 7.606, 6.127], [4.667, 9.713, 6.185], [3.767, 1.517, 13.322], [5.942, 8.283, 16.418], [7.688, 5.109, 11.303], [6.566, 4.596, 9.049], [0.854, 7.152, 8.757], [8.75, 3.856, 11.143], [7.365, 2.613, 7.431], [5.193, 3.958, 11.38], [4.688, 10.034, 7.773], [5.584, 8.406, 12.375], [0.823, 6.555, 12.015], [1.037, 8.206, 10.062], [6.919, 0.166, 12.173], [10.065, 7.369, 7.753], [2.804, 2.816, 5.153], [7.881, 3.848, 8.349], [5.235, 10.051, 10.284], [8.37, 0.172, 11.355], [1.689, 9.894, 7.164], [1.978, 3.761, 7.43], [10.29, 4.214, 11.548], [5.388, 6.384, 10.85], [3.549, 8.567, 5.884], [7.71, 10.076, 7.82], [5.49, 9.923, 11.9], [0.951, 5.242, 11.089], [2.926, 2.761, 8.299], [8.186, 3.61, 5.134], [1.425, 3.113, 6.045], [8.646, 9.362, 10.311], [1.682, 8.731, 14.592], [1.269, 7.389, 15.396], [4.613, 7.12, 12.118], [9.601, 0.39, 12.306], [3.164, 2.34, 12.042], [1.63, 7.899, 11.6], [9.304, 6.249, 5.391], [7.235, 2.443, 5.809], [7.643, 9.903, 6.21], [7.726, 0.898, 5.518], [8.884, 3.523, 9.553], [2.449, 4.701, 11.388], [0.268, 4.088, 5.474], [0.856, 7.983, 5.576], [8.35, 4.856, 23.813], [9.022, 8.392, 20.282], [1.805, 3.103, 23.437], [2.179, 2.109, 17.582], [8.347, 1.356, 23.809], [0.334, 10.104, 22.052], [9.72, 8.353, 22.338], [4.343, 8.463, 20.204], [4.644, 1.256, 16.451], [0.332, 3.105, 22.05], [5.311, 8.324, 18.315], [4.178, 4.869, 20.191], [4.746, 3.173, 18.262], [3.057, 10.111, 21.854], [6.964, 4.839, 20.202], [1.806, 10.104, 23.439], [1.806, 6.602, 23.433], [7.057, 6.603, 23.441], [7.047, 1.603, 19.819], [0.305, 1.229, 18.297], [4.472, 8.356, 22.335], [2.745, 9.932, 19.748], [3.1, 8.356, 23.805], [8.288, 10.269, 19.765], [8.416, 6.478, 19.793], [9.41, 6.85, 18.102], [7.053, 3.103, 23.438], [1.725, 8.277, 20.013], [8.291, 3.275, 19.685], [2.862, 0.358, 16.382], [0.657, 1.355, 23.865], [8.02, 0.525, 14.62], [3.1, 4.853, 23.804], [9.72, 1.354, 22.338], [0.167, 8.233, 17.146], [5.909, 8.358, 23.866], [5.582, 3.103, 22.047], [2.933, 4.759, 15.918], [9.439, 10.028, 18.078], [9.528, 4.853, 16.168], [5.607, 1.204, 18.362], [3.059, 6.605, 21.849], [4.093, 6.658, 18.211], [5.585, 6.606, 22.051], [4.467, 1.353, 22.338], [0.659, 4.857, 23.863], [9.83, 3.052, 18.293], [8.308, 10.104, 21.854], [7.055, 10.104, 23.438], [9.718, 4.854, 22.338], [8.35, 8.354, 23.811], [5.631, 5.041, 18.667], [0.659, 8.351, 23.864], [2.599, 6.492, 19.596], [2.996, 2.908, 19.558], [6.75, 6.893, 18.674], [10.24, 1.584, 16.35], [1.721, 1.27, 19.896], [9.558, 4.875, 20.27], [8.307, 6.604, 21.855], [0.334, 6.603, 22.044], [5.908, 4.854, 23.862], [4.301, 1.276, 20.108], [7.52, 4.207, 17.939], [4.471, 4.854, 22.333], [5.906, 1.353, 23.864], [3.053, 3.1, 21.85], [3.099, 1.356, 23.813], [7.3, 1.474, 17.226], [8.304, 3.108, 21.854], [9.572, 1.306, 20.154], [5.586, 10.105, 22.045], [4.731, 3.432, 15.836], [5.07, 2.316, 13.847], [0.792, 9.882, 15.318], [3.913, 6.707, 15.645], [6.664, 9.805, 18.646], [1.059, 4.732, 17.099], [1.854, 4.556, 19.208], [7.288, 2.16, 13.752], [1.469, 6.779, 17.873], [4.353, 6.387, 13.514], [6.905, 3.423, 15.265], [1.532, 9.955, 17.837], [8.987, 8.154, 15.991], [8.668, 3.007, 16.381], [5.611, 5.42, 16.546], [9.164, 2.834, 14.345], [7.881, 6.264, 16.541], [4.292, 0.105, 12.723], [4.048, 10.007, 18.076], [10.392, 1.085, 14.186], [7.675, 9.871, 16.357]]}, "structure_after_r2SCAN": {"cell_angstrom": [10.5, 10.5, 29.0], "elements": "O O O Si O O Si Si O O O O O O Si O O Si Si O O O Si O O Si Si Si Si O O O Si Si O O O O O O O O O Si O Si O O O O O O Si Si Si O Si O Si O Si O O Si O Si Si O O O O O O O Hf O O O Hf O O O Hf O O O O Hf Hf Hf O Hf Hf Hf O Hf Hf O Hf O Hf Hf O O O Hf Hf O O O O O Hf O O O Hf O O O Hf Hf O Hf O Hf Hf O O O O O O O O O Hf O O O O O O O Dy O O Dy O Dy O Zr O O O O O Zr O O Dy O O Dy Dy", "tags": "001010111011001110000110000011110101011110001100110011000111111100001100212122211211121222112121112111212212211112122212222121111112221122221212111111111111111111111", "positions_angstrom": [[1.993, 1.491, 8.729], [4.124, 2.274, 7.332], [3.327, 7.762, 11.333], [9.264, 4.665, 5.808], [8.11, 1.124, 9.98], [5.684, 2.677, 5.3], [4.122, 9.842, 9.274], [3.665, 3.659, 11.138], [8.03, 2.801, 11.933], [8.797, 4.752, 7.362], [3.367, 9.089, 15.107], [0.826, 5.717, 9.52], [2.145, 7.383, 7.792], [10.11, 0.345, 8.484], [6.244, 5.081, 10.562], [1.622, 8.925, 12.879], [3.6, 3.388, 9.56], [0.971, 0.713, 7.721], [4.201, 2.12, 5.726], [4.209, 0.537, 5.364], [8.827, 8.846, 5.817], [2.853, 1.363, 14.422], [8.662, 10.43, 9.037], [0.707, 1.694, 6.439], [6.186, 9.282, 5.797], [2.077, 8.446, 6.559], [9.853, 7.606, 6.127], [4.667, 9.713, 6.185], [3.971, 1.579, 13.256], [6.177, 8.418, 16.251], [7.72, 5.205, 11.245], [6.574, 4.611, 9.015], [0.854, 7.152, 8.757], [8.772, 3.944, 11.116], [7.365, 2.613, 7.431], [5.225, 4.047, 11.34], [4.688, 10.034, 7.773], [5.737, 8.436, 12.288], [0.938, 6.621, 12.015], [1.085, 8.239, 10.031], [7.072, 0.191, 12.204], [10.065, 7.369, 7.753], [2.804, 2.816, 5.153], [7.881, 3.848, 8.349], [5.371, 10.122, 10.259], [8.486, 0.211, 11.317], [1.689, 9.894, 7.164], [1.978, 3.761, 7.43], [10.295, 4.307, 11.558], [5.432, 6.46, 10.734], [3.549, 8.567, 5.884], [7.71, 10.076, 7.82], [5.651, 9.963, 11.872], [0.99, 5.289, 11.107], [2.926, 2.761, 8.299], [8.186, 3.61, 5.134], [1.425, 3.113, 6.045], [8.699, 9.377, 10.308], [1.868, 8.718, 14.512], [1.48, 7.345, 15.277], [4.714, 7.187, 12.028], [9.759, 0.516, 12.179], [3.28, 2.36, 12.008], [1.722, 7.957, 11.545], [9.304, 6.249, 5.391], [7.235, 2.443, 5.809], [7.643, 9.903, 6.21], [7.726, 0.898, 5.518], [8.9, 3.543, 9.548], [2.473, 4.712, 11.401], [0.268, 4.088, 5.474], [0.856, 7.983, 5.576], [8.799, 4.968, 23.617], [9.48, 8.496, 20.026], [2.254, 3.215, 23.241], [2.687, 2.133, 17.397], [8.796, 1.469, 23.613], [0.783, 10.217, 21.856], [10.169, 8.466, 22.142], [4.686, 8.504, 20.006], [5.12, 1.282, 16.291], [0.781, 3.218, 21.854], [5.722, 8.408, 18.18], [4.627, 4.963, 20.003], [5.165, 3.281, 18.074], [3.506, 10.223, 21.658], [7.416, 4.963, 19.993], [2.255, 10.216, 23.243], [2.255, 6.715, 23.237], [7.506, 6.716, 23.245], [7.481, 1.737, 19.563], [0.742, 1.376, 18.1], [4.921, 8.468, 22.139], [3.115, 10.062, 19.61], [3.549, 8.468, 23.609], [8.732, 10.372, 19.58], [8.891, 6.587, 19.576], [9.992, 6.738, 17.873], [7.502, 3.216, 23.242], [2.101, 8.417, 19.918], [8.784, 3.405, 19.497], [3.301, 0.428, 16.299], [1.106, 1.467, 23.669], [8.367, 0.516, 14.538], [3.55, 4.966, 23.607], [10.169, 1.466, 22.142], [0.514, 8.42, 17.036], [6.358, 8.47, 23.67], [6.031, 3.215, 21.851], [3.22, 4.915, 15.91], [9.846, 10.134, 17.883], [9.849, 4.928, 15.849], [5.949, 1.295, 18.236], [3.508, 6.718, 21.653], [4.58, 6.711, 18.058], [6.034, 6.718, 21.855], [4.916, 1.466, 22.142], [1.108, 4.969, 23.667], [10.312, 3.233, 18.068], [8.757, 10.217, 21.658], [7.504, 10.216, 23.241], [10.167, 4.967, 22.142], [8.8, 8.466, 23.615], [6.06, 5.141, 18.484], [1.108, 8.464, 23.668], [3.086, 6.662, 19.472], [3.405, 3.087, 19.403], [7.244, 7.009, 18.414], [10.652, 1.682, 16.167], [2.136, 1.441, 19.723], [10.01, 4.981, 20.07], [8.756, 6.716, 21.659], [0.784, 6.716, 21.848], [6.357, 4.966, 23.666], [4.725, 1.414, 19.923], [7.981, 4.339, 17.762], [4.92, 4.966, 22.137], [6.355, 1.466, 23.668], [3.502, 3.212, 21.654], [3.548, 1.468, 23.617], [7.757, 1.564, 17.134], [8.753, 3.22, 21.657], [9.993, 1.438, 19.92], [6.036, 10.218, 21.849], [4.963, 3.53, 15.752], [5.27, 2.394, 13.752], [0.904, 9.795, 15.26], [4.202, 6.83, 15.591], [7.065, 9.902, 18.515], [1.288, 5.142, 16.998], [2.296, 4.753, 19.014], [7.496, 2.125, 13.71], [2.032, 7.121, 17.724], [4.482, 6.453, 13.418], [7.19, 3.358, 15.257], [1.916, 10.078, 17.706], [9.247, 8.218, 15.973], [9.089, 3.099, 16.209], [5.987, 5.478, 16.332], [9.411, 2.784, 14.167], [8.238, 6.305, 16.327], [4.457, 0.146, 12.682], [4.45, 10.1, 17.962], [10.705, 1.046, 14.051], [7.954, 9.886, 16.257]]}, "notes_on_the_results": {"known_limit": "Where our DFT code holds a lanthanide's 4f shell in the core, it uses pslibrary's PAW files with an added f projector. That projector was set by agreement with VASP, so a repeat in VASP isn't wholly independent. "}, "run_times": ["melt and quench of 2 cells with the learned potential PET-MAD, 64 runs (165 atoms): 3,005 to 5,240 s each on 4 vCPUs (AMD EPYC).", "r²SCAN relaxation in our DFT code, 128 runs (165 atoms): 149 to 958 s each on 16 vCPUs (AMD EPYC, Intel Xeon).", "HSE06 single point in our DFT code, 4 runs (165 atoms): 611 to 1,019 s each on 16 vCPUs (AMD EPYC, Intel Xeon)."]}